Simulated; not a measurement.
{"formula": "MoCrSi4", "space_group": "P4/mmm", "property": "relaxed structure and formation energy", "method": {"name": "r²SCAN", "program": "dft", "known_error": "On alloys and other crystals with few anions or none in our tests, it missed measured formation enthalpies by 0.05 eV per atom and volumes by 1.5% on average. Its competing phases and elements may have used any of our builds. Put on one zero, their energies agreed within 0.13 meV per atom in nine of ten, but about one magnetic run in fifty ended in another state."}, "notes": ["A learned potential took the relaxation's first steps, and DFT finished it. No distortion of lower symmetry was looked for, except any that an order of spins or orbitals brings, so the crystal may be unstable against one.", "The hull is built from a list of measured and predicted phases of these elements, in the same method. Most of those were relaxed by a learned potential and then loosely by DFT, which in a few left the potential's cell as it was.", "In our tests the cohesive energies of 22 transition metals missed by 0.4 eV per atom on average, and a compound carries its elements' errors in proportion.", "The states at the Fermi level are averaged over about 0.1 eV.", "A label such as Si1 counts that element's sites, in the structure's order.", "The formation energy is relative to bcc Mo, antiferromagnetic bcc Cr and diamond Si.", "Our list of phases has no other structure of this formula, so none was compared.", "r²SCAN puts the magnetic metals Cr, Fe and Co too low in energy beside many of their compounds, so one that has been made can seem unstable, most of all where that element is among its competing phases. In our tests, the formation energies of CoSb, Co₂P, Zr₂Co, HfCo₂, FeGe, FeSi and Cr₃Si lay about 0.1 to 0.2 eV per atom above measured ones, but those of Pt's alloys with Cr or Fe (CrPt₃, FePt, FePt₃ and Fe₃Pt) lay about as far below."], "structure": {"cell": {"a": 3.136, "c": 7.646}, "sites": [["Mo", "1a", 0, 0, 0], ["Cr", "1d", 0.5, 0.5, 0.5], ["Si", "2g", 0, 0, 0.3426], ["Si", "2h", 0.5, 0.5, 0.1721]], "relaxed_in": "r²SCAN", "before_relaxation": {"source": "a calculated one from the Open Quantum Materials Database", "space_group": "P4/mmm", "cell": {"a": 3.154, "c": 7.702}, "sites": [["Mo", "1a", 0, 0, 0], ["Cr", "1d", 0.5, 0.5, 0.5], ["Si", "2g", 0, 0, 0.3423], ["Si", "2h", 0.5, 0.5, 0.1722]]}}, "values": {"formation_energy_eV_per_atom": -0.349, "energy_above_hull_meV_per_atom": 21, "cohesive_energy_eV_per_atom": 4.98, "band_gap_eV": 0.0, "states_at_fermi_level_per_eV_per_atom": 0.06, "unenhanced_sommerfeld_coefficient_mJ_per_K2_per_mol_of_atoms": 0.14, "density_g_per_cm3": 5.75, "volume_Å3_per_atom": 12.53, "magnetic_order": "none", "dimensions_of_bonding": 3, "is_polar": false, "nearest_neighbours_Å": {"Si–Si": 2.41, "Cr–Si": 2.51, "Mo–Si": 2.58}, "neighbours": {"Mo": "10 Si (8 at 2.58 and 2 at 2.62 Å) and 4 Mo at 3.14 Å", "Cr": "10 Si (2 at 2.51 and 8 at 2.52 Å)", "Si1": "5 Si (1 at 2.41 and 4 at 2.57 Å), 4 Cr at 2.52 Å and 1 Mo at 2.62 Å", "Si2": "1 Cr at 2.51 Å, 5 Si (4 at 2.57 and 1 at 2.63 Å) and 4 Mo at 2.58 Å"}, "shortest_distances_of_other_pairs_Å": {"Cr–Cr": 3.14}, "lowest_mixture_of_other_formulas": [{"formula": "CrSi2", "space_group": "I4/mmm", "share_of_atoms": 0.5, "formation_energy_eV_per_atom": -0.267, "structure_is_from": "the Materials Project"}, {"formula": "MoSi2", "space_group": "I4/mmm", "share_of_atoms": 0.5, "formation_energy_eV_per_atom": -0.471, "structure_is_from": "the Materials Project"}], "energy_above_that_mixture_meV_per_atom": 21}, "notes_on_the_results": {"notes": ["The CrSi₂ in the mixture lies 21 meV per atom below a measured form, which is in space group P6_422 (COD 1532201).", "The relaxed crystal is itself among the listed phases, one built by analogy with a form of WMoSi₄.", "No lower state came from starting with parallel or opposed spins.", "Its electrons could fill whole bands, but these overlap the next by at least 0.92 eV."]}, "run_times": {"relaxation_and_ground_state": ["The learned potential PET-OMat, first guess at the structure, which DFT may not use (6 atoms): 10 s on 4 vCPUs (Intel Xeon).", "r²SCAN single point, 15 runs: from 4 s (6 atoms, 432 k-points, light settings) to 15 s (12 atoms, 256 k-points, spin-polarised, light settings) on 4 vCPUs (AMD EPYC), summing to 2.2 min.", "r²SCAN single point, 2 runs (spin-polarised, light settings): 8 s (12 atoms, 256 k-points) and 12 s (24 atoms, 108 k-points) on 16 vCPUs (AMD EPYC).", "r²SCAN relaxation (6 atoms, 486 k-points, 6 steps): 12 s on 4 vCPUs (AMD EPYC).", "r²SCAN single point with band energies (6 atoms, 588 k-points, bands at 270 k-points): 8 s on 4 vCPUs (AMD EPYC).", "Together these used 16 vCPU-minutes."]}}